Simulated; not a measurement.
{"formula": "Ti4Ru5Al", "space_group": "P4/mmm", "property": "electric field gradients and quadrupole couplings", "method": {"name": "r²SCAN", "program": "dft", "known_error": "In our tests on 74 crystals, 83 quadrupole couplings of various elements lay typically 10% from the measured ones, and within 25% four times in five, though small ones can be far off."}, "notes": ["The gradients are for atoms at rest. Vzz is the tensor's principal value of largest size. A coupling is the size of eQVzz/h, for the isotope's tabulated quadrupole moment Q (Stone, IAEA, INDC(NDS)-0833, 2021). A site's number counts its element's sites in the structure's order."], "caution": "Some of these results are doubtful; see the notes after them.", "values": {"sites": {"Ti1": {"Vzz_1e21_V_per_m2": null}, "Ti2": {"Vzz_1e21_V_per_m2": 0.63, "asymmetry": 0.0, "isotope": "49Ti", "quadrupole_coupling_size_MHz": 3.77, "highest_NQR_line_MHz": 0.808}, "Ru1": {"Vzz_1e21_V_per_m2": -0.53, "asymmetry": 0.0, "isotope": "101Ru", "quadrupole_coupling_size_MHz": 5.85, "highest_NQR_line_MHz": 1.75}, "Ru2": {"Vzz_1e21_V_per_m2": -0.04, "asymmetry": 0.0, "isotope": "101Ru", "quadrupole_coupling_size_MHz": 0.488, "highest_NQR_line_MHz": 0.146}, "Ru3": {"Vzz_1e21_V_per_m2": -4.12, "asymmetry": 0.0, "isotope": "101Ru", "quadrupole_coupling_size_MHz": 45.8, "highest_NQR_line_MHz": 13.7}, "Al": {"Vzz_1e21_V_per_m2": -0.91, "asymmetry": 0.0, "Vzz_axis": "along c", "isotope": "27Al", "quadrupole_coupling_size_MHz": 3.24, "highest_NQR_line_MHz": 0.972}}}, "structure": {"cell": {"a": 3.056, "c": 15.209}, "sites": [["Ti", "2g", 0, 0, 0.102], ["Ti", "2g", 0, 0, 0.306], ["Ru", "1c", 0.5, 0.5, 0], ["Ru", "2h", 0.5, 0.5, 0.2006], ["Ru", "2h", 0.5, 0.5, 0.4011], ["Al", "1b", 0, 0, 0.5]], "relaxed_in": "r²SCAN", "starting_structure": "a calculated one from the Open Quantum Materials Database"}, "ground_state": {"method": "r²SCAN", "program": "dft", "energy_above_hull_meV_per_atom": 11, "magnetic_order": "none"}, "notes_on_the_results": {"notes": ["In 10²¹ V/m², Vzz comes out as +0.21 (asymmetry 0.00) at Ti1. That isn't given as a value, since it changes much with the k-points.", "By Löwdin's projections, Al's p orbital along the axis of Vzz holds 0.83 electrons, and the two across it 0.73 each on average. These counts move charge from anions to cations, so they compare only between sites with like neighbours, and to about 0.03 electron. In our tests an imbalance of under 0.2 electron followed the gradient poorly.", "At Ti2, Ru1, Ru2 and Ru3, a coarser mesh of k-points may change the gradient by up to a quarter, or by 0.04 × 10²¹ V/m² where it is small."]}, "run_times": {"this_property": ["r²SCAN single point with electric field gradients (10 atoms, 2,888 k-points): 15 s on 16 vCPUs (AMD EPYC).", "r²SCAN single point with electric field gradients (10 atoms, 1,350 k-points): 30 s on 4 vCPUs (AMD EPYC).", "r²SCAN single point (10 atoms, 676 k-points): 28 s on 4 vCPUs (AMD EPYC).", "Together these used 7.9 vCPU-minutes."]}}